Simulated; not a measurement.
{"material": "amorphous Mo₆₃Si₃₇", "family": "amorphous metals", "design": {"base": "Mo", "second": "Si", "second_percent": 37, "third": null, "third_percent": 0, "fourth": null, "fourth_percent": 0}, "nominal_atomic_percent": {"Mo": 63.0, "Si": 37.0}, "method": "One cell of this glass, which learned potentials quenched from the melt and DFT then relaxed. One cell's values scatter about the glass's. So fast a quench leaves more disorder than a real glass has, and the composition may really crystallise or unmix. VASP then calculated the cells in r²SCAN at one k-point, without spin. A cell counts as relaxed if no force is over 0.15 eV/Å. For the moduli, our DFT code relaxed the atoms of this cell further, to a tolerance of 0.01 eV/Å, in r²SCAN at one k-point, at VASP's volume and with spin treated as in VASP. No atom moved by more than 0.03 Å. Our DFT code then relaxed the atoms again under each of six strains, at ±1%. A cell gives no moduli if an atom then moves by over 0.15 Å. One k-point is coarse for a metal, so a finer mesh could move the moduli either way. The moduli are Voigt's averages, an upper bound. Neighbours are counted within the mean of their solid-angle shells, and their means are over the atoms. The mean bond length averages each kind of bond's median. The formation energy is from the elements' crystals and molecules, whose runs had their own cutoff and k-meshes, with no correction.", "check_against_measurements": {"summary": "Against measurements on amorphous metals, this method's mean error, and its root-mean-square error in a change, were: density 3% high and 9% (31 cases); Young's modulus 9% low and 17% (58 cases, and 2 with no value). Over amorphous materials of all sorts, they were 1% high and 2% for 50 bond lengths, and 1% high and 13% for 53 coordination numbers. No formation energy or thermal conductivity was compared. Magnetisations were compared almost only for alloys rich in Fe, Co and Ni. The spins start parallel, so a dilute alloy can keep a moment here and really be no ferromagnet, as Co₄₅Y₅₅ did, with 0.12 T. Moduli for which DFT relaxed the atoms under strain, as here, weren't compared with measurements. In those that were, a learned potential proposed how the atoms shift, which relaxes them less fully, and so gives stiffer values. So this record's method is probably further below measured moduli, on average, than that comparison shows.", "properties": {"density": {"bar": "missed, with an error in a change of 9%, against a bar of 5.5% and 80% for predicting no change", "least_change_taken_as_resolved": "10%"}, "Young's modulus": {"bar": "unchecked", "least_change_taken_as_resolved": "22%"}}}, "atoms_in_the_cell": {"Mo": 63, "Si": 37}, "density_g_per_cm3": 7.992, "youngs_modulus_gpa": 184.428, "mean_coordination": 12.28, "mean_bond_length_angstrom": 2.772, "formation_energy_ev_per_atom": -0.123, "bulk_modulus_gpa": 222.394, "shear_modulus_gpa": 67.715, "failures": [], "structure_from_the_learned_potential": {"cubic_cell_side_angstrom": 11.373, "positions_angstrom": {"Mo": [[2.553, 8.795, 2.014], [10.268, 10.156, 10.066], [5.657, 5.489, 3.621], [5.148, 9.182, 10.555], [5.448, 8.529, 3.627], [9.424, 10.714, 5.328], [6.967, 7.261, 10.878], [10.332, 5.82, 2.707], [2.071, 8.052, 7.491], [4.458, 2.132, 0.976], [0.318, 10.522, 1.084], [2.46, 1.268, 5.022], [1.098, 3.395, 2.964], [4.952, 4.204, 7.625], [6.99, 8.225, 8.156], [7.449, 10.132, 3.391], [9.345, 4.905, 5.685], [8.082, 4.437, 2.876], [7.823, 2.953, 7.727], [4.709, 10.38, 1.693], [3.301, 10.651, 8.871], [1.38, 7.517, 4.899], [5.256, 0.836, 3.904], [9.967, 2.956, 1.431], [3.841, 4.748, 2.096], [6.934, 3.209, 5.245], [0.466, 4.575, 0.484], [8.775, 0.127, 0.889], [2.465, 5.275, 9.288], [2.518, 0.427, 2.437], [7.368, 2.914, 0.432], [8.298, 1.564, 3.291], [9.18, 5.932, 8.332], [9.287, 8.596, 1.122], [0.252, 7.4, 0.174], [3.502, 2.225, 9.482], [9.093, 5.633, 0.349], [0.133, 7.712, 8.91], [10.459, 1.06, 8.183], [9.551, 3.516, 10.059], [9.388, 9.005, 7.575], [1.225, 0.415, 9.982], [4.789, 7.245, 1.322], [5.344, 10.092, 6.007], [1.567, 6.082, 2.607], [9.58, 8.086, 4.341], [2.898, 4.567, 4.957], [7.565, 7.099, 2.381], [2.522, 10.327, 6.337], [7.167, 4.971, 9.601], [0.941, 10.147, 4.02], [7.949, 11.283, 7.882], [5.256, 1.29, 7.332], [1.348, 1.852, 0.714], [3.222, 7.736, 10.051], [5.983, 0.453, 10.514], [9.388, 1.891, 5.836], [0.824, 3.031, 9.29], [0.523, 2.876, 5.904], [5.295, 6.976, 5.994], [11.123, 1.114, 3.282], [4.797, 4.817, 10.726], [0.746, 5.354, 7.148]], "Si": [[5.791, 10.457, 8.475], [0.079, 8.258, 2.555], [7.485, 8.769, 5.688], [0.388, 5.167, 4.688], [0.021, 9.228, 6.085], [3.528, 2.622, 3.232], [3.608, 6.903, 3.803], [1.495, 9.394, 10.559], [3.215, 5.952, 6.949], [6.489, 5.214, 1.08], [7.094, 5.43, 6.966], [5.927, 2.746, 9.56], [3.551, 10.162, 4.071], [10.518, 7.029, 6.434], [0.208, 0.42, 5.853], [9.289, 7.785, 10.06], [7.645, 6.418, 4.788], [10.542, 1.325, 10.974], [2.592, 3.516, 7.345], [0.628, 10.166, 8.208], [5.178, 6.48, 8.848], [1.877, 1.165, 7.617], [9.893, 10.347, 2.882], [2.703, 3.697, 11.316], [6.034, 3.042, 2.757], [4.539, 2.814, 5.476], [8.358, 1.256, 9.936], [6.513, 0.737, 1.678], [4.436, 8.573, 7.837], [7.145, 0.639, 5.553], [10.272, 3.621, 7.675], [11.199, 5.404, 9.68], [6.743, 9.126, 1.214], [3.39, 0.109, 11.281], [2.58, 6.177, 0.389], [10.141, 3.384, 3.891], [7.747, 9.857, 10.231]]}}, "structure_relaxed_by_dft": {"cubic_cell_side_angstrom": 11.375, "positions_angstrom": {"Mo": [[2.563, 8.787, 2.093], [10.164, 10.288, 10.003], [5.666, 5.561, 3.541], [5.006, 9.316, 10.673], [5.412, 8.539, 3.67], [9.406, 10.727, 5.344], [6.956, 7.274, 10.78], [10.346, 5.832, 2.68], [1.944, 8.024, 7.418], [4.484, 2.165, 1.013], [0.325, 10.481, 1.076], [2.5, 1.243, 5.068], [1.12, 3.389, 2.99], [4.947, 4.234, 7.669], [7.017, 8.327, 8.174], [7.421, 10.131, 3.386], [9.387, 4.876, 5.663], [8.096, 4.446, 2.853], [7.765, 2.768, 7.78], [4.738, 10.433, 1.753], [3.271, 10.568, 8.849], [1.245, 7.533, 4.79], [5.256, 0.857, 3.874], [10.007, 2.968, 1.413], [3.813, 4.716, 2.062], [6.916, 3.207, 5.277], [0.482, 4.551, 0.496], [8.804, 0.136, 0.887], [2.393, 5.25, 9.282], [2.529, 0.417, 2.432], [7.332, 2.918, 0.445], [8.312, 1.542, 3.298], [9.191, 5.976, 8.29], [9.252, 8.65, 1.09], [0.226, 7.419, 0.156], [3.509, 2.235, 9.476], [9.083, 5.678, 0.369], [0.154, 7.68, 8.939], [10.481, 1.085, 8.2], [9.533, 3.478, 10.099], [9.394, 8.973, 7.548], [1.25, 0.343, 10.014], [4.762, 7.269, 1.364], [5.388, 10.086, 6.061], [1.623, 6.062, 2.572], [9.517, 8.105, 4.297], [2.924, 4.578, 4.969], [7.594, 7.112, 2.365], [2.428, 10.289, 6.353], [7.251, 4.889, 9.645], [0.937, 10.182, 3.974], [7.891, 11.294, 7.878], [5.181, 1.305, 7.395], [1.373, 1.864, 0.726], [3.352, 7.655, 9.972], [6.017, 0.494, 10.558], [9.341, 1.902, 5.851], [0.899, 3.032, 9.233], [0.54, 2.868, 5.981], [5.431, 6.869, 5.986], [11.129, 1.083, 3.237], [4.779, 4.909, 10.662], [0.773, 5.376, 7.13]], "Si": [[5.737, 10.437, 8.537], [0.045, 8.248, 2.544], [7.458, 8.728, 5.667], [0.413, 5.134, 4.672], [11.365, 9.248, 6.035], [3.517, 2.623, 3.282], [3.587, 6.902, 3.869], [1.574, 9.336, 10.583], [3.284, 6.021, 6.958], [6.492, 5.253, 1.01], [7.164, 5.295, 6.945], [5.884, 2.79, 9.624], [3.564, 10.176, 4.135], [10.528, 7.035, 6.384], [0.197, 0.418, 5.866], [9.3, 7.848, 10.055], [7.677, 6.383, 4.786], [10.591, 1.341, 10.965], [2.631, 3.468, 7.306], [0.564, 10.189, 8.189], [5.316, 6.503, 8.776], [1.901, 1.132, 7.64], [9.879, 10.358, 2.885], [2.732, 3.708, 11.301], [6.037, 3.073, 2.788], [4.543, 2.823, 5.516], [8.415, 1.191, 9.95], [6.547, 0.731, 1.686], [4.368, 8.469, 7.687], [7.103, 0.628, 5.556], [10.245, 3.65, 7.722], [11.143, 5.36, 9.682], [6.713, 9.101, 1.205], [3.454, 0.134, 11.267], [2.593, 6.198, 0.34], [10.156, 3.352, 3.899], [7.67, 9.866, 10.294]]}}, "run_times": ["tight r²SCAN relaxation in our DFT code, 6 runs (100 atoms): 30 to 64 s each on 16 vCPUs (AMD EPYC, Intel Xeon).", "r²SCAN relaxations in our DFT code at a strain of each sign, 13 runs (100 atoms): 54 to 191 s each on 16 vCPUs (AMD EPYC, Intel Xeon)."]}